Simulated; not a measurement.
{"formula": "DyFe2Ge2", "space_group": "I4/mmm", "property": "electric field gradients and quadrupole couplings", "method": {"name": "r²SCAN", "program": "our DFT code", "known_error": "In our tests on 74 crystals, none a known magnet or with a U, 83 quadrupole couplings lay typically 10% from the measured ones, but small ones can be far off, and in four salts with nearly degenerate d orbitals Fe's Mössbauer splittings were mostly 1.6 to 3 times too large."}, "notes": ["The gradients are for atoms at rest. Vzz is the tensor's principal value of largest size. A coupling is the size of eQVzz/h, for the isotope's tabulated quadrupole moment Q (Stone, IAEA, INDC(NDS)-0833, 2021).", "The gradients are those of the magnetic state, whose order, uneven filling of the orbitals or slight distortion can give a site a gradient or an asymmetry that the structure's symmetry forbids. Where it makes a site's atoms differ, the largest is given. An NQR line leaves out the hyperfine field of that order, which would split it.", "In our tests on five metals of lanthanides with 4f in the core, each relaxed in both codes, our DFT code's and VASP's gradients at atoms other than the lanthanide and Pt differed by up to a quarter, and small ones and their asymmetries by more.", "Any hyperfine field from the 4f moments of Dy is left out.", "The remaining notes are on the crystal's structure and ground state.", "Dy is calculated as trivalent, with its 4f electrons held in the core, so their moment and levels are left out. Its PAW file is pslibrary's, regenerated with an added f projector that was set by agreement with VASP.", "r²SCAN can give a metal moments that are too large, or that the real one lacks, and can choose the wrong order."], "caution": "Some of these results are doubtful; see the notes after them.", "structure": {"cell": {"a": 3.91, "c": 10.864}, "sites": [["Dy", "2a", 0, 0, 0], ["Fe", "4d", 0, 0.5, 0.25], ["Ge", "4e", 0, 0, 0.386]], "relaxed_in": "r²SCAN", "starting_structure": "a measured one from the Crystallography Open Database"}, "values": {"sites": {"Dy": {"Vzz_1e21_V_per_m2": null}, "Fe": {"Vzz_1e21_V_per_m2": -0.21, "asymmetry": 0.0}, "Ge": {"Vzz_1e21_V_per_m2": 6.54, "asymmetry": 0.0, "Vzz_axis": "along c (towards a neighbouring Ge)", "isotope": "73Ge", "quadrupole_coupling_size_MHz": 31.0, "highest_NQR_line_MHz": 5.16}}}, "ground_state": {"method": "r²SCAN", "program": "our DFT code", "energy_above_hull_meV_per_atom": 0, "magnetic_order_without_4f_moments": "ferromagnetic"}, "notes_on_the_results": {"notes": ["In 10²¹ V/m², Vzz comes out as −2.34 (asymmetry 0.00) at Dy. That isn't given as a value, since the 4f electrons are frozen as a round shell, which leaves out their own gradient.", "By Löwdin's projections, Ge's p orbital along the axis of Vzz holds 0.99 electrons, and the two across it 1.16 each on average. These counts move charge from anions to cations, so they compare only between sites with like neighbours, and to about 0.03 electron. In our tests an imbalance of under 0.2 electron followed the gradient poorly.", "At Fe, a coarser mesh of k-points may change the gradient by up to a quarter, or by 0.04 × 10²¹ V/m² where it is small."]}, "run_times": {"this_property": ["Our DFT code, r²SCAN single point with electric field gradients (5 atoms, 5,400 k-points, spin-polarised): 39 s on 16 vCPUs (AMD EPYC).", "Our DFT code, r²SCAN single point with electric field gradients (5 atoms, 2,048 k-points, spin-polarised): 47 s on 4 vCPUs (AMD EPYC).", "Our DFT code, r²SCAN single point (5 atoms, 1,568 k-points, spin-polarised): 40 s on 4 vCPUs (AMD EPYC).", "Together these used 16 vCPU-minutes."]}}